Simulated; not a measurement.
{"material": "Au(111) on N-ended Ti₃AlN(111) (antiperovskite structure)", "family": "metal films on ceramics with which they would react", "design": {"metal": "Au(111)", "substrate": "Ti3AlN(111):N"}, "interface": "Au(111) on N-ended Ti₃AlN(111) (antiperovskite structure)", "metal_structure": "fcc", "model": "A clean film on a clean face, at 0 K. It is strained to a common cell with at least six of its atoms to a layer, and never to a smaller one or a multiple of that, even where the two lattices match, so it usually meets the face at many different sites. The work of adhesion is the work to part them, or twice the metal's surface energy if that is less. The contact angle follows from it by the Young–Dupré equation.", "method": "r²SCAN+rVV10 with PAW at 450 eV, in the DFT code. The learned potential PET-MAD searched for the face's reconstruction and the film's placing, and DFT relaxed the lowest that it found, with the ceramic's lower half held and the film's outer layers rigid. There is no dipole correction. The metal's surface energy is for the film's own strain, by r²SCAN+rVV10, with its own PAW datasets and a smooth cutoff centred on 420 eV. The crystal was strained in the plane as the film is, and its planes' spacing was relaxed. A slab of eight such planes, with one cell in the plane and so no room to reconstruct, was relaxed, and counted from that crystal. With no strain that method gives 1.21 J/m², against 1.22 at 450 eV in the DFT code. Each material's crystal, the ceramic's surface energy and an insulator's band edges were calculated once beforehand, and aren't among this design's timed runs. The crystals and edges are from the DFT code, and a surface energy whose method isn't given above is from the DFT code.", "check_against_measurements": {"summary": "This method failed its check. On 45 pairs that would react, changes in the work of adhesion were 1.3 J/m² from those of liquid drops, mostly read at second hand, where 0.45 was allowed and predicting none gives 0.94. Under half of the large changes had the right sign. The drops' works were divided by 0.78, for temperature. A real drop lies on the products of its reaction, while this film lies on the unreacted crystal. The angle was not scored, and the height and any barrier are unchecked.", "properties": {}}, "warnings": ["This face's ending names its highest atoms, or an ionic crystal's highest cation, which needn't make up its whole outer plane."], "caution": "Some of these results are doubtful; see the notes after them.", "work_of_adhesion_J_per_m2": 2.04, "work_to_part_J_per_m2": 2.04, "work_to_part_before_sides_relax_J_per_m2": 2.45, "work_to_part_by_PET_MAD_J_per_m2": 1.29, "given_back_as_sides_relax_J_per_m2": {"film": 0.31, "ceramic": 0.09}, "contact_angle_degrees": 10, "metal_surface_energy_J_per_m2": 1.03, "ceramic_surface_energy_mean_of_both_faces_J_per_m2": 2.46, "first_layer_above_highest_ceramic_atom_angstrom": 1.82, "first_layer_to_nearest_ceramic_atom": {"Au–Ti": {"least_angstrom": 2.64, "mean_angstrom": 2.93, "film_atoms": 13, "film_atoms_near_the_least": 8, "near_means_within_angstrom": 0.35}, "Au–Al": {"least_angstrom": 2.46, "mean_angstrom": 3.44, "film_atoms": 13, "film_atoms_near_the_least": 3, "near_means_within_angstrom": 0.35}, "Au–N": {"least_angstrom": 2.2, "mean_angstrom": 2.91, "film_atoms": 13, "film_atoms_near_the_least": 2, "near_means_within_angstrom": 0.35}}, "in_the_top_angstrom_of_a_cell_of_the_bare_face": "1 N, 3 Ti and 1 Al", "area_angstrom2": 87.5, "film_principal_strains": [-0.0382, -0.0382], "angle_as_laid_between_film_shortest_in_plane_bond_and_face_shortest_repeat_degrees": 16.1, "k_mesh": [3, 3, 1], "crystals": ["Ti₃AlN is indexed in Pm-3m, with a = 4.105 Å, as DFT relaxed it. It started from the Materials Project's entry mp-10675, which PET-MAD relaxed first."], "structure_relaxed_by_PET_MAD": {"cell_angstrom": [[8.707, 5.027, 0.0], [-8.707, 5.027, 0.0], [0.0, 0.0, 28.642]], "elements": ["Ti", "Ti", "Ti", "Ti", "Ti", "Ti", "Ti", "Ti", "Ti", "Al", "Al", "Al", "N", "N", "N", "Ti", "Ti", "Ti", "Ti", "Ti", "Ti", "Ti", "Ti", "Ti", "Al", "Al", "Al", "N", "N", "N", "Ti", "Ti", "Ti", "Ti", "Ti", "Ti", "Ti", "Ti", "Ti", "Al", "Al", "Al", "N", "N", "N", "Ti", "Ti", "Ti", "Ti", "Ti", "Ti", "Ti", "Ti", "Ti", "Al", "Al", "Al", "N", "N", "N", "Au", "Au", "Au", "Au", "Au", "Au", "Au", "Au", "Au", "Au", "Au", "Au", "Au", "Au", "Au", "Au", "Au", "Au", "Au", "Au", "Au", "Au", "Au", "Au", "Au", "Au", "Au", "Au", "Au", "Au", "Au", "Au", "Au", "Au", "Au", "Au", "Au", "Au", "Au", "Au", "Au", "Au", "Au", "Au", "Au", "Au", "Au", "Au", "Au", "Au", "Au", "Au"], "positions_angstrom": [[2.899, 6.698, 5.724], [-2.906, 6.698, 5.724], [-0.003, 1.67, 5.724], [-4.357, 4.186, 5.719], [-1.454, 9.213, 5.719], [1.448, 4.186, 5.719], [1.447, 9.213, 5.721], [4.349, 4.186, 5.721], [-1.456, 4.186, 5.721], [-0.003, 6.699, 5.5], [-5.808, 6.699, 5.5], [5.802, 6.699, 5.5], [2.901, 8.377, 6.836], [-2.904, 8.377, 6.836], [-0.002, 3.35, 6.836], [-0.001, 5.032, 8.025], [-5.806, 5.032, 8.025], [5.804, 5.032, 8.025], [1.446, 7.537, 8.024], [-4.359, 7.537, 8.024], [-1.456, 2.51, 8.024], [-1.448, 7.536, 8.024], [1.455, 2.509, 8.024], [4.358, 7.536, 8.024], [-2.904, 5.026, 7.974], [-0.001, 10.053, 7.974], [2.901, 5.026, 7.974], [0.0, 6.703, 9.207], [2.902, 1.676, 9.207], [-2.902, 1.676, 9.207], [-0.055, 8.403, 10.376], [2.956, 3.391, 10.374], [-2.875, 3.391, 10.305], [-1.457, 5.912, 10.403], [1.467, 0.829, 10.446], [4.38, 5.913, 10.536], [1.43, 5.882, 10.475], [-4.324, 5.869, 10.372], [-1.435, 0.901, 10.464], [-5.819, 3.35, 10.349], [5.797, 3.377, 10.369], [0.041, 3.354, 10.309], [-2.874, 5.029, 11.583], [0.008, 10.03, 11.646], [2.906, 5.04, 11.677], [2.797, 6.558, 13.103], [-2.885, 6.423, 13.119], [0.069, 1.41, 13.103], [-4.326, 4.032, 12.636], [-1.487, 9.142, 12.783], [1.469, 3.976, 12.704], [1.379, 9.02, 12.847], [4.193, 4.136, 13.054], [-1.392, 4.014, 12.58], [-0.005, 6.651, 12.743], [-5.745, 6.601, 12.558], [5.788, 6.669, 12.741], [2.964, 8.393, 13.666], [-2.966, 8.224, 13.457], [-0.008, 3.203, 13.645], [-3.477, 6.053, 15.848], [-1.439, 8.169, 15.854], [-4.117, 8.798, 15.971], [-6.551, 9.794, 15.158], [-0.883, 5.557, 14.888], [0.584, 10.065, 15.355], [-2.023, 10.799, 14.943], [-4.528, 11.553, 15.803], [1.157, 7.268, 15.534], [-6.048, 6.968, 14.976], [0.051, 12.976, 15.821], [5.886, 8.546, 14.867], [3.188, 9.209, 15.825], [-2.6, 4.784, 18.232], [-0.602, 6.756, 18.176], [-3.277, 7.528, 18.338], [-6.014, 8.324, 18.075], [-8.673, 9.098, 18.293], [1.361, 8.731, 18.138], [-1.298, 9.561, 18.268], [-3.965, 10.285, 18.37], [2.057, 5.997, 17.998], [3.382, 10.669, 18.202], [0.683, 11.43, 18.09], [-2.05, 12.191, 17.5], [4.065, 7.952, 18.292], [-1.566, 3.643, 20.775], [0.444, 5.576, 20.775], [-2.236, 6.35, 20.775], [-4.915, 7.123, 20.775], [-7.594, 7.897, 20.775], [2.453, 7.51, 20.775], [-0.226, 8.283, 20.775], [-2.905, 9.057, 20.775], [-5.584, 9.83, 20.775], [4.462, 9.444, 20.775], [1.783, 10.217, 20.775], [-0.896, 10.99, 20.775], [-3.575, 11.764, 20.775], [-3.798, 5.963, 23.142], [-1.789, 7.897, 23.142], [-4.468, 8.67, 23.142], [-7.147, 9.444, 23.142], [-1.119, 5.19, 23.142], [0.22, 9.83, 23.142], [-2.459, 10.604, 23.142], [-5.138, 11.377, 23.142], [0.89, 7.123, 23.142], [-6.478, 6.737, 23.142], [-0.449, 12.537, 23.142], [5.579, 8.283, 23.142], [2.9, 9.057, 23.142]]}, "structure_relaxed_by_DFT": {"cell_angstrom": [[8.707, 5.027, 0.0], [-8.707, 5.027, 0.0], [0.0, 0.0, 28.642]], "elements": ["Ti", "Ti", "Ti", "Ti", "Ti", "Ti", "Ti", "Ti", "Ti", "Al", "Al", "Al", "N", "N", "N", "Ti", "Ti", "Ti", "Ti", "Ti", "Ti", "Ti", "Ti", "Ti", "Al", "Al", "Al", "N", "N", "N", "Ti", "Ti", "Ti", "Ti", "Ti", "Ti", "Ti", "Ti", "Ti", "Al", "Al", "Al", "N", "N", "N", "Ti", "Ti", "Ti", "Ti", "Ti", "Ti", "Ti", "Ti", "Ti", "Al", "Al", "Al", "N", "N", "N", "Au", "Au", "Au", "Au", "Au", "Au", "Au", "Au", "Au", "Au", "Au", "Au", "Au", "Au", "Au", "Au", "Au", "Au", "Au", "Au", "Au", "Au", "Au", "Au", "Au", "Au", "Au", "Au", "Au", "Au", "Au", "Au", "Au", "Au", "Au", "Au", "Au", "Au", "Au", "Au", "Au", "Au", "Au", "Au", "Au", "Au", "Au", "Au", "Au", "Au", "Au", "Au"], "positions_angstrom": [[2.899, 6.698, 5.724], [-2.906, 6.698, 5.724], [-0.003, 1.67, 5.724], [-4.357, 4.186, 5.719], [-1.454, 9.213, 5.719], [1.448, 4.186, 5.719], [1.447, 9.213, 5.721], [4.349, 4.186, 5.721], [-1.456, 4.186, 5.721], [-0.003, 6.699, 5.5], [-5.808, 6.699, 5.5], [5.802, 6.699, 5.5], [2.901, 8.377, 6.836], [-2.904, 8.377, 6.836], [-0.002, 3.35, 6.836], [-0.001, 5.032, 8.025], [-5.806, 5.032, 8.025], [5.804, 5.032, 8.025], [1.446, 7.537, 8.024], [-4.359, 7.537, 8.024], [-1.456, 2.51, 8.024], [-1.448, 7.536, 8.024], [1.455, 2.509, 8.024], [4.358, 7.536, 8.024], [-2.904, 5.026, 7.974], [-0.001, 10.053, 7.974], [2.901, 5.026, 7.974], [0.0, 6.703, 9.207], [2.902, 1.676, 9.207], [-2.902, 1.676, 9.207], [-0.017, 8.378, 10.396], [2.937, 3.382, 10.364], [-2.923, 3.354, 10.389], [-1.45, 5.861, 10.386], [1.449, 0.851, 10.403], [4.372, 5.88, 10.441], [1.46, 5.884, 10.414], [-4.348, 5.868, 10.385], [-1.453, 0.86, 10.418], [-5.808, 3.352, 10.387], [5.808, 3.356, 10.402], [0.003, 3.35, 10.352], [-2.905, 5.044, 11.59], [-0.003, 10.045, 11.602], [2.923, 5.036, 11.622], [2.862, 6.625, 12.93], [-2.867, 6.628, 12.882], [0.033, 1.542, 12.909], [-4.28, 4.235, 12.86], [-1.417, 9.236, 12.838], [1.463, 4.136, 12.718], [1.414, 9.189, 12.806], [4.228, 4.205, 12.976], [-1.486, 4.15, 12.726], [0.02, 6.699, 12.729], [-5.775, 6.69, 12.569], [5.765, 6.717, 12.685], [2.937, 8.401, 13.553], [-2.92, 8.378, 13.525], [-0.017, 3.295, 13.501], [-3.612, 6.229, 15.596], [-1.446, 8.382, 15.741], [-4.1, 8.946, 15.814], [-6.564, 9.949, 15.144], [-0.952, 5.758, 14.931], [0.574, 10.229, 15.214], [-2.0, 11.05, 14.908], [-4.551, 11.69, 15.615], [1.123, 7.431, 15.357], [-6.141, 7.135, 14.961], [0.022, 13.178, 15.692], [5.926, 8.708, 15.138], [3.143, 9.332, 15.726], [-2.621, 4.856, 17.994], [-0.619, 6.784, 17.911], [-3.278, 7.577, 18.128], [-6.021, 8.379, 17.884], [-8.674, 9.144, 18.179], [1.352, 8.761, 17.982], [-1.299, 9.6, 18.173], [-3.977, 10.343, 18.189], [2.047, 6.055, 17.862], [3.379, 10.726, 18.103], [0.703, 11.462, 17.886], [-1.994, 12.238, 17.555], [4.066, 7.998, 18.11], [-1.565, 3.689, 20.54], [0.444, 5.622, 20.54], [-2.235, 6.396, 20.54], [-4.914, 7.169, 20.54], [-7.594, 7.942, 20.54], [2.454, 7.556, 20.54], [-0.226, 8.329, 20.54], [-2.905, 9.103, 20.54], [-5.584, 9.876, 20.54], [4.463, 9.489, 20.54], [1.784, 10.263, 20.54], [-0.896, 11.036, 20.54], [-3.575, 11.81, 20.54], [-3.798, 6.009, 22.907], [-1.789, 7.942, 22.907], [-4.468, 8.716, 22.907], [-7.147, 9.489, 22.907], [-1.119, 5.236, 22.907], [0.221, 9.876, 22.907], [-2.458, 10.649, 22.907], [-5.138, 11.423, 22.907], [0.891, 7.169, 22.907], [-6.477, 6.782, 22.907], [-0.449, 12.583, 22.907], [5.579, 8.329, 22.907], [2.9, 9.102, 22.907]]}, "notes_on_the_results": {"warnings": ["To fit the cell, the film's area is reduced by over 5%. The metal's surface energy is that strained film's. The comparison with measurements used unstrained ones, so it doesn't test this one.", "The work to part, the contact angle and any cap on the work of adhesion are the strained film's too. A thick film or a drop would shed the strain, and its values would need a less strained cell.", "By PET-MAD's energies of known phases, these two would react, by 0.20 eV an atom. This is their contact before any new phase has grown."]}, "run_times": ["search of a film's placings with PET-MAD (112 atoms): 223 s on 16 vCPUs (AMD EPYC).", "r²SCAN+rVV10 relaxation of a slab, 5 runs (52 to 112 atoms): 62 to 832 s each on 16 vCPUs (Intel Xeon).", "r²SCAN+rVV10 relaxation of a metal's crystal and slab, 2 runs (8 atoms): 27 to 40 s each on 16 vCPUs (Intel Xeon)."]}